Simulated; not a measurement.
{"formula": "C17H13NO", "space_group": "P-1", "property": "relaxed structure and formation energy", "method": {"name": "r²SCAN+rVV10", "program": "dft", "known_error": "On molecular and organic crystals with hydrogen in our tests, none with a Hubbard U, it put 14 formation energies 0.1 eV per atom below their measured enthalpies, and made volumes 5% too small, on average. Its competing phases and elements may have used any of our builds. Put on one zero, their energies agreed within 0.13 meV per atom in nine of ten, but about one magnetic run in fifty ended in another state."}, "notes": ["The hull is built from a list of measured and predicted phases of these elements, in the same method. Most of those were relaxed by a learned potential and then loosely by DFT, which in a few left the potential's cell as it was.", "The formation energy leaves out zero-point energy, which matters with so much hydrogen, and in our tests those of compounds rich in N–H bonds lay 0.06 to 0.19 eV per atom below their measured enthalpies.", "The cohesive energy is relative to free atoms, and not to free molecules.", "An organic compound can lie far above the hull and still keep, since its bonds change only over high barriers.", "The groups are judged by their atoms' distances, and leave out bonds to metals.", "A label such as C1 counts that element's sites, in the structure's order.", "The formation energy is relative to graphite, H₂ molecules, O₂ molecules and N₂ molecules.", "Our list of phases has no other structure of this formula, so none was compared.", "In a crystal of molecules, the gap in r²SCAN+rVV10 was typically 35 to 45% narrower than by G₀W₀ in our tests."], "values": {"formation_energy_eV_per_atom": -0.066, "energy_above_hull_meV_per_atom": 162, "cohesive_energy_eV_per_atom": 5.35, "band_gap_eV": 2.66, "gap_is_direct": false, "least_direct_gap_eV": 2.72, "density_g_per_cm3": 1.39, "volume_Å3_per_atom": 9.21, "magnetic_order": "none", "covalent_groups_of_non_metals_per_formula_unit": {"C17H13NO": 1}, "dimensions_of_bonding": 0, "is_polar": false, "nearest_neighbours_Å": {"H–N": 1.04, "C–H": 1.08, "C–O": 1.25, "C–N": 1.36, "C–C": 1.37}, "neighbours": {"C1, C2, C3, C4, C5, C7, C9, C11, C12, C13, C14 and C16": "1 H at 1.08 to 1.09 Å and 2 C at 1.37 to 1.42 Å (C–C–C 119 to 122°)", "C6, C15 and C17": "3 C at 1.38 to 1.47 Å", "C8": "1 O at 1.25 Å, 1 N at 1.38 Å and 1 C at 1.42 Å", "C10": "1 N at 1.36 Å and 2 C at 1.37 and 1.47 Å", "H1, H2, H3, H5, H6, H7, H8, H9, H10, H11, H12 and H13": "1 C at 1.08 to 1.09 Å", "H4": "1 N at 1.04 Å, facing 1 O at 1.72 Å (N–H···O 176°)", "O": "1 C at 1.25 Å", "N": "1 H at 1.04 Å and 2 C at 1.36 and 1.38 Å (C–N–C 124°)"}, "lowest_mixture_of_other_formulas": [{"formula": "C", "share_of_atoms": 0.469}, {"formula": "CH4", "space_group": "I-43m", "share_of_atoms": 0.312, "formation_energy_eV_per_atom": -0.258, "structure_is_from": "the Materials Project"}, {"formula": "NH3·H2O", "space_group": "Pbca", "share_of_atoms": 0.219, "formation_energy_eV_per_atom": -0.675}], "energy_above_that_mixture_meV_per_atom": 162}, "structure": {"cell": {"a": 6.096, "b": 10.19, "c": 10.362, "alpha": 80.31, "beta": 71.67, "gamma": 75.72}, "sites": [["C", "2i", -0.0174, 0.0392, 0.1624], ["C", "2i", 0.08, 0.1893, 0.814], ["C", "2i", 0.0867, 0.6816, 0.5434], ["C", "2i", 0.1237, 0.8082, 0.4768], ["C", "2i", 0.1693, 0.0504, 0.8093], ["C", "2i", 0.1634, 0.7597, 0.1561], ["C", "2i", 0.225, 0.9887, 0.1299], ["C", "2i", 0.2352, 0.3968, 0.1033], ["C", "2i", 0.2218, 0.6107, 0.6286], ["C", "2i", 0.2565, 0.6121, 0.1629], ["C", "2i", 0.3161, 0.8497, 0.128], ["C", "2i", 0.3019, 0.8613, 0.4927], ["C", "2i", 0.3888, 0.3317, 0.1843], ["C", "2i", 0.4072, 0.5484, 0.2394], ["C", "2i", 0.3948, 0.6659, 0.6498], ["C", "2i", 0.4366, 0.7909, 0.578], ["C", "2i", 0.4686, 0.4047, 0.2547], ["H", "2i", 0.0485, 0.3619, 0.4708], ["H", "2i", 0.0841, 0.852, 0.8371], ["H", "2i", 0.0178, 0.8641, 0.4108], ["H", "2i", 0.0583, 0.5859, 0.0417], ["H", "2i", 0.199, 0.2588, 0.7921], ["H", "2i", 0.1884, 0.5135, 0.6821], ["H", "2i", 0.3588, 0.0126, 0.7841], ["H", "2i", 0.3424, 0.0595, 0.1033], ["H", "2i", 0.3353, 0.9581, 0.4381], ["H", "2i", 0.4349, 0.2217, 0.1915], ["H", "2i", 0.4228, 0.1682, 0.4111], ["H", "2i", 0.4587, 0.6088, 0.2968], ["H", "2i", 0.5053, 0.8097, 0.1013], ["O", "2i", 0.1507, 0.3361, 0.0408], ["N", "2i", 0.1755, 0.5371, 0.0982]], "relaxed_in": "r²SCAN+rVV10", "before_relaxation": {"source": "a measured one from the Crystallography Open Database", "space_group": "P-1", "cell": {"a": 6.374, "b": 10.303, "c": 10.532, "alpha": 80.06, "beta": 72.72, "gamma": 76.74}, "sites": [["C", "2i", 0.0017, 0.0334, 0.1647], ["C", "2i", 0.0661, 0.19, 0.8133], ["C", "2i", 0.1049, 0.6791, 0.5585], ["C", "2i", 0.143, 0.8012, 0.4895], ["C", "2i", 0.1446, 0.0535, 0.8096], ["C", "2i", 0.1628, 0.7589, 0.1593], ["C", "2i", 0.2284, 0.9832, 0.1347], ["C", "2i", 0.2338, 0.4021, 0.0985], ["C", "2i", 0.2362, 0.6105, 0.6423], ["C", "2i", 0.2487, 0.6123, 0.1663], ["C", "2i", 0.3096, 0.8469, 0.1327], ["C", "2i", 0.3126, 0.8539, 0.502], ["C", "2i", 0.3816, 0.337, 0.1781], ["C", "2i", 0.3918, 0.5483, 0.2403], ["C", "2i", 0.4049, 0.6646, 0.6587], ["C", "2i", 0.4435, 0.7868, 0.5857], ["C", "2i", 0.4572, 0.4064, 0.2504], ["H", "2i", 0.0092, 0.3577, 0.4509], ["H", "2i", 0.0519, 0.875, 0.8325], ["H", "2i", 0.0536, 0.8476, 0.4345], ["H", "2i", 0.077, 0.582, 0.051], ["H", "2i", 0.1663, 0.2476, 0.7975], ["H", "2i", 0.2104, 0.5275, 0.6878], ["H", "2i", 0.2978, 0.0202, 0.7894], ["H", "2i", 0.3279, 0.0417, 0.1155], ["H", "2i", 0.3404, 0.9357, 0.4539], ["H", "2i", 0.4286, 0.2444, 0.1813], ["H", "2i", 0.4413, 0.1761, 0.4068], ["H", "2i", 0.4474, 0.5976, 0.2847], ["H", "2i", 0.463, 0.8141, 0.1136], ["O", "2i", 0.1574, 0.3427, 0.0335], ["N", "2i", 0.1729, 0.5391, 0.0979]]}}, "measured": ["Measured at an unlisted temperature: a = 6.374 Å, b = 10.303 Å, c = 10.532 Å, α = 80.06°, β = 72.72° and γ = 76.74° (Khajuria et al., Organic & biomolecular chemistry, 2015; COD 7154432). The relaxed volume is 7.8% smaller. In the measured cell, the relaxed fractional coordinates put every atom but H within 0.22 Å of its measured place, and every H within 0.39 Å. A measured place of H is often rough, above all where it was found with X-rays, which hardly see H and put it too near the atom that it is bonded to."], "notes_on_the_results": {"notes": ["DFT reaches this structure both by itself and after a learned potential has taken the relaxation's first steps. No distortion of lower symmetry was looked for, except any that an order of spins or orbitals brings, so the crystal may be unstable against one.", "Its volume ends 8% smaller than in the measured structure from which it began. The calculation leaves out thermal and zero-point expansion.", "The strongest bonds, judged by their lengths, form separate C₁₇H₁₃ON groups, and the shortest contact between those is H–O at 1.72 Å. Between atoms other than H it is O–N at 2.76 Å.", "No moments survive from a start with parallel spins.", "The band gap is indirect, from the zone-boundary point k = (0, 0, 0.5) to the zone-boundary point k = (0.5, 0, 0.5). The least direct gap lies at a point near k = (0.42, 0.02, −0.26). Here k is in the reciprocal axes of the conventional cell."]}, "run_times": {"relaxation_and_ground_state": ["The learned potential PET-MAD, first guess at the structure, which DFT may not use (64 atoms): 58 s on 4 vCPUs (AMD EPYC).", "r²SCAN+rVV10 single point, 2 runs (64 atoms, 18 k-points, spin-polarised): 7 to 31 s each on 16 vCPUs.", "r²SCAN+rVV10 relaxation, 5 runs (64 atoms): from 6 s (20 k-points, 2 steps) to 28 s (72 k-points, 2 steps) on 16 vCPUs, summing to 86 s.", "r²SCAN+rVV10 single point with band energies, 3 runs (64 atoms, 20 k-points): from 16 s (bands at 30 k-points) to 41 s (bands at 104 k-points) on 16 vCPUs (Intel Xeon), summing to 74 s.", "Together these used 57 vCPU-minutes."]}}